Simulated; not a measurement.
{"material": "amorphous SiO₂/largely crystalline HfO₂ with an oxide layer of 75% Ca and 25% Sc", "family": "dipole layers between amorphous silica and largely crystalline hafnia", "design": {"dopant": "Ca", "codopant": "Sc", "share": 25}, "added_cations_1e14_per_cm2": {"Ca": 5.44, "Sc": 1.81}, "method": "Learned potentials made this structure. NEP89 quenched the two films, and PET-MAD relaxed them, and then, with every mass set to 25 u, melted the middle of the stack at 5000 K, held it at 3200 K for 4.5 ps, cooled it to 1400 K in 9 ps and then to 100 K, and relaxed it. r²SCAN at 500 eV (PAW, Γ point, dipole correction) then relaxed it for up to 12 steps, towards 0.12 eV/Å. Atoms tagged 0 stayed where the potentials put them, and those tagged 2 moved as one body. The undoped stacks' and crystalline oxides' values were calculated beforehand in the DFT code, with the same PAW files. A threshold shift is the vacuum step of a blank, which is the same stack with a layer of HfO₂, less this stack's.", "check_against_measurements": "This method missed its check: for six elements, differences between mean shifts were 0.32 V off, where 0.25 was allowed and predicting no change gives 0.44. That supports a large change's direction, and not its size. The other quantities are unchecked. No measured shift was compared for Ca. Measured with Sc alone, in other stacks: −0.05 V for a whole film of its oxide, with fixed charge taken out (Adachi et al., ECS Transactions 11(4), 157, 2007).", "limits": "There is no silicon channel, gate metal or fixed charge, and the layer was put at the interface by hand. The potentials have no explicit long-range electrostatics. PET-MAD's energies favour large dipoles more than r²SCAN's do, so it probably exaggerates differences between layers. The slab's free faces can set its gap. The melt's height is fixed by an assumed volume for each oxide, which the added thickness mostly repeats.", "note": "This is one small glass. Its step scatters from glass to glass by 0.6 to 1.2 V, depending on the layer, so only the mean of many is a prediction. A state's shares are as the DFT code divides it among the atoms, and another division would give other shares.", "zero_of_the_shifts": "The blank only adds HfO₂ to HfO₂, which should shift nothing, yet its vacuum step lies 0.26 ± 0.05 V from that of the stack with no layer, for an unknown cause. So the zero of these shifts is unsure by about that much, and those from the blank were mostly more negative than the measured ones.", "threshold_shift_of_all_cells_V": {"mean": -0.64, "standard_error": 0.078, "cells": 128, "mean_from_the_stack_with_no_layer": -0.376}, "r2SCAN": {"vacuum_step_hafnia_less_silica_eV": -0.385, "slab_gap_eV": 4.268, "highest_filled_state_shares": {"O": 0.94, "Si": 0.0, "Hf": 0.03, "Ca": 0.0, "Sc": 0.02}, "lowest_empty_state_shares": {"O": 0.61, "Si": 0.3, "Hf": 0.03, "Ca": 0.05, "Sc": 0.01}, "threshold_shift_V": -0.882, "largest_force_left_eV_per_angstrom": 0.081, "dopants": {"Ca": {"effective_coordination_number": 4.88, "oxygen_bond_angstrom": 2.334, "share_of_its_oxygens_on_Si": 0.88, "share_of_its_oxygens_on_Hf": 0.28}, "Sc": {"effective_coordination_number": 4.46, "oxygen_bond_angstrom": 2.063, "share_of_its_oxygens_on_Si": 0.11, "share_of_its_oxygens_on_Hf": 0.89}}, "Si_O_Si_bridges": 39, "oxygens_on_one_Si": 18, "O_O_bonds": 0}, "structure_from_the_learned_potentials": {"cell_angstrom": [10.5, 10.5, 29.0], "elements": "O O Si O O O O O O Si Si O Si Si Si O O O Si O O O Si O O O Si Si O O Si O O O Si O Si O O Si O O O O O Si O Si O Si Si O O Si Si Si O O O O O Si O O O O Si Si O O O O Hf O O Hf Hf O O Hf O O O Hf O O O O O O O O O Hf O O O Hf Hf O O Hf O Hf O O Hf O Hf O Hf O O O Hf O Hf Hf O O O O O Hf Hf O Hf Hf Hf Hf O O O O O O Hf O O O O Hf O O O O O O O Ca O Ca Ca Ca Ca O Ca O O Sc Sc", "tags": "01111011100000101111101111100001011011100010001001100011011011101101010121122121111122211211222211222111122221212111122222112112111111221122222211111111111111111", "positions_angstrom": [[4.499, 5.243, 8.319], [10.048, 1.442, 12.159], [3.111, 3.247, 11.141], [2.93, 7.968, 14.766], [3.463, 8.185, 12.283], [5.368, 9.921, 8.149], [5.945, 4.996, 10.7], [9.205, 8.394, 9.113], [10.075, 6.325, 10.711], [0.792, 3.009, 8.97], [7.914, 2.068, 6.695], [8.447, 5.785, 8.829], [2.76, 0.124, 5.955], [0.438, 2.083, 6.185], [8.773, 7.019, 9.862], [2.792, 8.955, 5.542], [8.986, 4.151, 13.147], [0.682, 10.315, 9.634], [9.012, 4.887, 14.576], [8.696, 0.291, 10.259], [1.771, 7.572, 10.429], [0.823, 3.657, 5.8], [3.285, 8.062, 10.674], [5.963, 0.837, 10.146], [10.09, 8.824, 11.48], [7.593, 2.45, 11.197], [0.498, 7.443, 11.429], [3.788, 9.513, 8.342], [1.086, 4.467, 8.251], [6.609, 2.054, 5.69], [2.963, 7.455, 6.372], [4.449, 7.047, 10.229], [4.731, 3.863, 6.065], [4.632, 2.601, 11.273], [4.638, 5.427, 9.932], [4.02, 1.155, 5.536], [6.122, 10.051, 13.392], [1.075, 7.281, 12.944], [7.687, 7.029, 10.981], [8.201, 5.135, 7.372], [9.337, 1.757, 5.942], [6.716, 5.608, 6.803], [1.493, 5.83, 17.428], [8.079, 3.522, 7.399], [2.84, 0.066, 7.574], [6.01, 0.874, 8.565], [3.323, 4.78, 10.682], [5.057, 2.26, 6.223], [9.622, 5.495, 6.601], [9.1, 1.731, 10.898], [6.047, 1.795, 11.427], [3.342, 8.028, 7.849], [1.396, 0.926, 5.495], [5.08, 5.308, 6.79], [0.927, 1.134, 16.227], [4.495, 8.404, 15.086], [7.493, 1.018, 7.886], [0.08, 5.338, 14.808], [2.312, 2.816, 12.447], [1.676, 6.366, 6.389], [2.107, 2.624, 9.916], [2.235, 8.4, 13.355], [9.907, 2.855, 9.913], [4.261, 6.503, 5.992], [3.48, 9.512, 9.96], [8.021, 6.183, 14.576], [0.707, 5.04, 6.739], [9.826, 9.639, 10.006], [0.707, 1.94, 7.767], [7.14, 2.675, 17.747], [5.08, 1.998, 7.836], [1.606, 9.845, 13.237], [9.089, 4.985, 21.966], [5.675, 7.663, 19.46], [8.728, 3.858, 15.8], [3.837, 2.398, 23.072], [7.337, 2.399, 23.074], [0.268, 0.667, 17.704], [5.586, 6.347, 23.447], [2.085, 9.552, 18.067], [7.425, 9.65, 14.336], [5.607, 5.197, 19.898], [2.016, 0.088, 19.773], [7.607, 7.884, 15.458], [0.333, 9.122, 21.69], [9.09, 3.543, 23.496], [3.837, 9.121, 21.687], [5.579, 2.512, 19.766], [4.0, 0.082, 17.902], [3.841, 6.399, 21.488], [6.013, 9.18, 12.112], [0.509, 8.276, 18.012], [7.332, 9.12, 21.689], [9.082, 10.234, 21.973], [7.335, 6.401, 21.488], [9.083, 1.099, 23.446], [2.06, 5.392, 19.815], [0.197, 6.422, 19.139], [5.585, 10.237, 21.976], [7.342, 3.871, 21.68], [2.086, 3.54, 23.49], [0.242, 1.764, 19.458], [5.571, 10.48, 19.887], [5.602, 3.909, 18.295], [9.072, 5.224, 19.793], [0.338, 6.402, 21.487], [5.59, 4.987, 21.965], [5.586, 1.102, 23.453], [0.334, 7.644, 23.076], [9.163, 0.082, 19.787], [3.836, 7.645, 23.076], [4.682, 8.469, 16.653], [9.081, 8.789, 23.501], [4.071, 2.683, 17.632], [8.787, 4.018, 17.785], [3.109, 8.113, 18.865], [7.435, 6.595, 19.28], [0.336, 2.398, 23.07], [2.085, 6.345, 23.443], [3.84, 3.869, 21.678], [2.086, 1.098, 23.443], [0.333, 1.15, 21.487], [9.052, 7.795, 19.547], [7.336, 1.348, 19.356], [7.332, 7.645, 23.077], [9.507, 6.034, 17.476], [2.224, 3.949, 17.813], [2.085, 10.232, 21.971], [5.649, 9.227, 18.236], [3.881, 6.427, 19.404], [1.854, 2.51, 16.224], [10.399, 1.21, 15.034], [4.007, 5.175, 17.837], [0.254, 3.481, 18.145], [3.843, 1.15, 21.489], [2.085, 8.788, 23.499], [3.889, 1.431, 19.412], [2.196, 2.613, 19.428], [7.333, 1.151, 21.49], [0.338, 3.87, 21.676], [5.582, 8.792, 23.505], [2.089, 4.984, 21.965], [9.086, 6.347, 23.445], [5.588, 3.545, 23.491], [9.532, 8.399, 15.587], [7.287, 10.408, 17.921], [2.026, 10.406, 16.154], [7.077, 5.239, 17.824], [7.354, 7.979, 17.475], [1.731, 0.636, 11.359], [6.105, 1.151, 12.922], [8.12, 4.694, 11.186], [5.903, 7.056, 12.198], [0.438, 3.022, 13.711], [9.768, 10.03, 13.736], [5.662, 7.468, 14.5], [3.878, 1.201, 15.889], [4.796, 9.949, 14.47], [8.926, 2.6, 19.499], [0.298, 6.768, 16.126], [9.099, 9.258, 18.206]]}, "structure_after_r2SCAN": {"cell_angstrom": [10.5, 10.5, 29.0], "elements": "O O Si O O O O O O Si Si O Si Si Si O O O Si O O O Si O O O Si Si O O Si O O O Si O Si O O Si O O O O O Si O Si O Si Si O O Si Si Si O O O O O Si O O O O Si Si O O O O Hf O O Hf Hf O O Hf O O O Hf O O O O O O O O O Hf O O O Hf Hf O O Hf O Hf O O Hf O Hf O Hf O O O Hf O Hf Hf O O O O O Hf Hf O Hf Hf Hf Hf O O O O O O Hf O O O O Hf O O O O O O O Ca O Ca Ca Ca Ca O Ca O O Sc Sc", "tags": "01111011100000101111101111100001011011100010001001100011011011101101010121122121111122211211222211222111122221212111122222112112111111221122222211111111111111111", "positions_angstrom": [[4.499, 5.243, 8.319], [10.009, 1.579, 12.15], [3.091, 3.325, 11.122], [2.909, 8.165, 14.777], [3.438, 8.29, 12.282], [5.368, 9.921, 8.149], [5.91, 5.071, 10.722], [9.24, 8.446, 9.092], [10.059, 6.393, 10.715], [0.792, 3.009, 8.97], [7.914, 2.068, 6.695], [8.447, 5.785, 8.829], [2.76, 0.124, 5.955], [0.438, 2.083, 6.185], [8.78, 7.071, 9.822], [2.792, 8.955, 5.542], [8.966, 4.391, 13.14], [0.668, 10.403, 9.675], [8.997, 5.162, 14.557], [8.679, 0.349, 10.264], [1.743, 7.641, 10.431], [0.823, 3.657, 5.8], [3.256, 8.126, 10.679], [5.952, 0.896, 10.139], [10.052, 8.886, 11.482], [7.58, 2.548, 11.125], [0.473, 7.52, 11.439], [3.788, 9.513, 8.342], [1.086, 4.467, 8.251], [6.609, 2.054, 5.69], [2.963, 7.455, 6.372], [4.416, 7.109, 10.228], [4.731, 3.863, 6.065], [4.609, 2.686, 11.214], [4.611, 5.49, 9.932], [4.02, 1.155, 5.536], [6.083, 10.239, 13.35], [1.081, 7.368, 12.941], [7.662, 7.117, 10.91], [8.201, 5.135, 7.372], [9.337, 1.757, 5.942], [6.716, 5.608, 6.803], [1.491, 6.196, 17.365], [8.079, 3.522, 7.399], [2.84, 0.066, 7.574], [6.01, 0.874, 8.565], [3.279, 4.856, 10.656], [5.057, 2.26, 6.223], [9.622, 5.495, 6.601], [9.079, 1.805, 10.868], [6.034, 1.909, 11.374], [3.342, 8.028, 7.849], [1.396, 0.926, 5.495], [5.08, 5.308, 6.79], [0.915, 1.469, 16.175], [4.471, 8.652, 15.043], [7.493, 1.018, 7.886], [0.056, 5.619, 14.779], [2.302, 2.924, 12.443], [1.676, 6.366, 6.389], [2.102, 2.658, 9.916], [2.205, 8.518, 13.35], [9.896, 2.898, 9.873], [4.261, 6.503, 5.992], [3.468, 9.556, 9.947], [7.99, 6.448, 14.545], [0.707, 5.04, 6.739], [9.816, 9.7, 10.014], [0.707, 1.94, 7.767], [7.117, 3.051, 17.714], [5.08, 1.998, 7.836], [1.534, 9.94, 13.223], [9.069, 5.421, 21.926], [5.663, 8.059, 19.443], [8.715, 4.149, 15.788], [3.817, 2.834, 23.032], [7.317, 2.835, 23.034], [0.275, 1.056, 17.661], [5.566, 6.783, 23.407], [2.071, 9.933, 18.033], [7.355, 9.869, 14.335], [5.59, 5.602, 19.849], [2.003, 0.483, 19.729], [7.556, 8.128, 15.479], [0.313, 9.557, 21.65], [9.07, 3.978, 23.456], [3.817, 9.556, 21.648], [5.55, 2.921, 19.724], [3.986, 0.464, 17.844], [3.821, 6.835, 21.448], [6.007, 9.351, 12.073], [0.508, 8.642, 17.974], [7.311, 9.555, 21.649], [9.062, 10.669, 21.934], [7.315, 6.836, 21.448], [9.062, 1.535, 23.406], [2.039, 5.828, 19.774], [0.18, 6.801, 19.093], [5.565, 10.673, 21.937], [7.322, 4.306, 21.64], [2.066, 3.976, 23.45], [0.235, 2.165, 19.421], [5.544, 10.892, 19.84], [5.582, 4.302, 18.251], [9.051, 5.622, 19.751], [0.317, 6.837, 21.447], [5.57, 5.423, 21.925], [5.566, 1.538, 23.413], [0.314, 8.08, 23.037], [9.156, 0.49, 19.742], [3.816, 8.081, 23.036], [4.759, 8.836, 16.582], [9.061, 9.224, 23.461], [4.059, 3.06, 17.554], [8.77, 4.383, 17.763], [3.171, 8.526, 18.762], [7.42, 6.985, 19.254], [0.315, 2.833, 23.03], [2.065, 6.781, 23.403], [3.819, 4.305, 21.638], [2.065, 1.534, 23.404], [0.313, 1.586, 21.447], [9.044, 8.179, 19.521], [7.319, 1.743, 19.316], [7.312, 8.08, 23.038], [9.493, 6.399, 17.427], [2.212, 4.319, 17.744], [2.065, 10.668, 21.932], [5.628, 9.608, 18.217], [3.87, 6.826, 19.368], [1.817, 2.856, 16.147], [10.376, 1.484, 14.99], [3.982, 5.558, 17.812], [0.25, 3.882, 18.119], [3.823, 1.586, 21.449], [2.065, 9.224, 23.459], [3.879, 1.828, 19.363], [2.196, 3.018, 19.377], [7.313, 1.586, 21.45], [0.317, 4.306, 21.636], [5.562, 9.227, 23.466], [2.069, 5.42, 21.925], [9.066, 6.783, 23.405], [5.568, 3.98, 23.451], [9.464, 8.685, 15.548], [7.271, 10.782, 17.903], [2.025, 10.751, 16.102], [7.071, 5.624, 17.784], [7.353, 8.345, 17.485], [1.694, 0.748, 11.408], [6.101, 1.333, 12.888], [8.084, 4.79, 11.181], [5.924, 7.225, 12.192], [0.405, 3.269, 13.69], [9.707, 10.264, 13.773], [5.617, 7.683, 14.467], [3.884, 1.534, 15.84], [4.71, 10.168, 14.351], [8.913, 2.995, 19.46], [0.29, 7.091, 16.077], [9.084, 9.632, 18.19]]}, "run_times": ["melt and quench of 2 cells with the learned potential PET-MAD, 64 runs (161 atoms): 2,062 to 7,058 s each on 4 vCPUs (AMD EPYC, Intel Xeon).", "r²SCAN relaxation, 128 runs (161 atoms): 92 to 856 s each on 16 vCPUs (AMD EPYC, Intel Xeon).", "HSE06 single point, 4 runs (161 atoms): 427 to 442 s each on 16 vCPUs (AMD EPYC)."]}